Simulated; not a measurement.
{"formula": "K2Se2S", "space_group": "Cmc2_1", "property": "Bader charges", "method": {"name": "r²SCAN+rVV10, with Bader's analysis of the density", "program": "our DFT code", "known_error": "In our tests on over 100 crystals, our DFT code's and VASP's mean charges of an element differed by 0.01 e in the median, and by about 0.3 e at most, in perchlorates, where our DFT code's match a calculation with all the electrons."}, "notes": ["A Bader charge is not an oxidation state: in a salt it's usually smaller, and in an alloy it also counts how the atoms share the space.", "Our own script averages the atoms' charges, and gives any maximum of the density on a bond between two like atoms of a non-metal or metalloid to those atoms.", "The remaining notes are on the crystal's structure and ground state.", "The gap in r²SCAN+rVV10 is typically 20 to 30% too narrow, by our tests."], "structure": {"cell": {"a": 7.526, "b": 10.462, "c": 7.421}, "sites": [["K", "4a", 0, 0.091, 0], ["K", "4a", 0, 0.3985, 0.246], ["Se", "8b", 0.2396, 0.3442, 0.8608], ["S", "4a", 0, 0.304, 0.6876]], "relaxed_in": "r²SCAN+rVV10", "starting_structure": "a calculated one, made by putting other elements into a structure from the Materials Project or the Crystallography Open Database and relaxing it with the learned potential PET-OMat"}, "values": {"mean_charges_e": {"K": 0.8, "Se": -0.6, "S": -0.41}, "mean_basin_volumes_Å3": {"K": 21.7, "Se": 37.6, "S": 27.4}}, "ground_state": {"method": "r²SCAN+rVV10", "program": "our DFT code", "energy_above_hull_meV_per_atom": 32, "magnetic_order": "none"}, "run_times": {"this_property": ["Our DFT code, r²SCAN+rVV10 single point with Bader charges (10 atoms, 128 k-points): 36 s on 4 vCPUs (Intel Xeon)."]}}